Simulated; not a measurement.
{"material": "amorphous Si₆₂Al₃₈ oxynitride with 7% N", "family": "silicate, aluminate and oxynitride glasses", "design": {"Al": 38, "Mg": 0, "Sr": 0, "La": 0, "Y": 0, "Sc": 0, "Ta": 0, "Ti": 0, "nitrogen": 7}, "nominal_atomic_percent": {"Si": 22.55, "Al": 13.82, "O": 59.17, "N": 4.45}, "method": "A learned potential (a NEP fitted to r²SCAN) cooled 16 melts of about 401 atoms from 3841 K at 7 K/ps in LAMMPS. Anions were kept from pairing in the melts, and any percentage of N in the name is of the anions. The densities and neighbours are the potential's, at 300 K, over the 16 that stayed amorphous. The mean coordination counts the anions around a cation, which lie within 2.4 Å of Al and 2.1 Å of Si, or 0.1 Å more for nitrogen. The neighbours are counted in the same way. The rest are means over small cells, which the potential quenched faster. r²SCAN in the DFT code relaxed the atoms without spin, in a cell whose volume the potential had set, and HSE06 was run on the result. A gap lies between a cell's highest filled and lowest empty levels at Γ, so tail and defect states count. The formation energy is from the elements' crystals and O₂ and N₂ molecules, with no correction. The quench is many orders of magnitude faster than any real melt's, and the glass has no hydrogen or pores, so a deposited film may be denser or lighter. This composition may crystallise, unmix or lose nitrogen when it is really melted.", "check_against_measurements": {"summary": "This method's density was compared with 56 measurements on bulk silicate, aluminate and oxynitride glasses, of which 23 were new after the potential's last refit. It was 4% low on average and 11% low at worst, in the only glass with Ta, and a change between two glasses was off by 3.7% (root mean square). Only one glass had Ti, and every one with nitrogen also had Mg, Sr, Sc, Y or La. The number density is the same quantity over the known mean mass, so it has the same errors. No deposited film was compared, and nor was any gap, formation energy or coordination number.", "properties": {"density": {"bar": "met", "least_change_taken_as_resolved": "8%"}, "number density": {"bar": "met", "least_change_taken_as_resolved": "8%"}}}, "density_g_per_cm3": {"mean": 2.485, "standard_error": 0.01}, "atoms_per_nm3": {"mean": 74.252, "standard_error": 0.309}, "mean_coordination": {"mean": 4.093, "standard_error": 0.008}, "formation_energy_ev_per_atom": {"mean": -2.81, "standard_error": 0.015}, "r2scan_gap_ev": {"mean": 3.981, "standard_error": 0.13}, "hse06_gap_ev": {"mean": 4.968, "standard_error": 0.134}, "each_glass_density_g_per_cm3": [2.52, 2.529, 2.505, 2.493, 2.506, 2.568, 2.463, 2.459, 2.481, 2.475, 2.399, 2.494, 2.408, 2.486, 2.486, 2.487], "neighbours": {"Al": {"O": {"number": 3.954, "distance_angstrom": 1.815}, "N": {"number": 0.291, "distance_angstrom": 1.878}}, "Si": {"O": {"number": 3.574, "distance_angstrom": 1.632}, "N": {"number": 0.427, "distance_angstrom": 1.719}}}, "small_cells": {"asked": 6, "relaxed": 6, "with_hse06": 6, "whose_relaxation_ended_early": 0, "with_crystalline_order": 0}, "run_times": ["a learned potential's quench at 7 K/ps in LAMMPS, 4 melts to a run, 4 runs (396 to 404 atoms): 4,664 to 5,535 s each on 4 vCPUs (AMD EPYC).", "a learned potential's quench of 6 small cells in LAMMPS (80 atoms): 216 s on 4 vCPUs (AMD EPYC).", "r²SCAN relaxation, 6 runs (77 to 82 atoms): 17 to 38 s each on 16 vCPUs (AMD EPYC).", "r²SCAN single point, 6 runs (77 to 82 atoms): 5 to 9 s each on 16 vCPUs (AMD EPYC).", "HSE06 single point, 6 runs (77 to 82 atoms): 16 to 24 s each on 16 vCPUs (AMD EPYC)."]}